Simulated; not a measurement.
{"formula": "BaRh2Sn3", "space_group": "Cmcm", "property": "Bader charges", "method": {"name": "r²SCAN, with Bader's analysis of the density", "program": "our DFT code", "known_error": "In our tests on over 100 crystals, our DFT code's and VASP's mean charges of an element differed by 0.01 e in the median, and by about 0.3 e at most, in perchlorates, where our DFT code's match a calculation with all the electrons."}, "notes": ["Sites are numbered by element in the order of the structure's list, and are given only where an element's atoms differ by 0.05 e or more.", "A Bader charge is not an oxidation state: in a salt it's usually smaller, and in an alloy it also counts how the atoms share the space.", "Our own script averages the atoms' charges, and gives any maximum of the density on a bond between two like atoms of a non-metal or metalloid to those atoms.", "Electrons between the atoms, as in an electride, count as an atom's unless the density has a maximum there.", "The values leave out spin–orbit coupling."], "structure": {"cell": {"a": 11.472, "b": 8.405, "c": 5.851}, "sites": [["Ba", "4c", 0, 0.1516, 0.25], ["Rh", "8e", 0.3106, 0, 0], ["Sn", "4c", 0, 0.5669, 0.25], ["Sn", "8g", 0.1952, 0.7896, 0.25]], "relaxed_in": "r²SCAN", "starting_structure": "a calculated one from the Alexandria database"}, "values": {"mean_charges_e": {"Ba": 1.2, "Rh": -0.8, "Sn": 0.13}, "charges_of_unlike_sites_e": {"Sn1": 0.29, "Sn2": 0.05}, "mean_basin_volumes_Å3": {"Ba": 27.9, "Rh": 21.0, "Sn": 23.7}}, "ground_state": {"method": "r²SCAN", "program": "our DFT code", "energy_above_hull_meV_per_atom": 57, "magnetic_order": "none"}, "run_times": {"this_property": ["Our DFT code, r²SCAN single point with Bader charges (12 atoms, 288 k-points): 45 s on 4 vCPUs (AMD EPYC)."]}}